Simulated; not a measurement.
{"formula": "ErNiSn", "space_group": "Pnma", "property": "relaxed structure and formation energy", "method": {"name": "r²SCAN", "program": "our DFT code", "known_error": "On compounds of trivalent lanthanides with 4f in the core in our tests, it missed measured volumes by 1.5% and five formation enthalpies by 0.1 eV per atom on average. Its competing phases and elements may have used one too. Put on one zero, their energies agreed within 0.13 meV per atom in nine of ten, but about one magnetic run in fifty ended in another state."}, "notes": ["A learned potential took the relaxation's first steps, and DFT finished it. No distortion of lower symmetry was looked for, except any that an order of spins or orbitals brings, so the crystal may be unstable against one.", "The values with spin–orbit coupling rest on a further run, with no atom moved. All the others leave it out. The coupling's change in the states at the Fermi level is from a coarse mesh of k-points, which in our tests left it up to 0.06 per eV per atom off.", "The hull is built from a list of measured and predicted phases of these elements, in the same method. Most of those were relaxed by a learned potential and then loosely by DFT, which in a few left the potential's cell as it was.", "The states at the Fermi level are averaged over about 0.1 eV.", "Er is calculated as trivalent, with its 4f electrons held in the core, so their moment and levels are left out. Its PAW file is pslibrary's, regenerated with an added f projector that was set by agreement with VASP.", "Holding 4f in the core leaves false steps in formation energy from one lanthanide to the next. The energy above the hull mostly cancels these steps. r²SCAN puts grey tin, the reference for Sn, about 0.1 eV per atom too far below white tin, the metal (against the real difference in Mehl et al., arXiv:2010.07168). So a metal's formation energy can be about 0.1 eV too high for each Sn atom, as our fit to measured intermetallics also finds, with a wide scatter. That changes its energy above the hull only where elemental Sn is a competing phase. A frozen 4f shell overstates the lanthanides' contraction. In our r²SCAN tests against measured cells, insulators' volumes were typically 2% too large with Pr or Nd and 1 to 2% too small with Dy to Tm, against 0.5% too large with Y, La or Lu.", "Its values with spin–orbit coupling are our DFT code's without it, plus the changes that VASP finds in r²SCAN, since our DFT code can't add it with our PAW files that hold 4f electrons in the core."], "caution": "Some of these results are doubtful; see the notes after them.", "values": {"formation_energy_eV_per_atom": -0.712, "energy_above_hull_meV_per_atom": 0, "band_gap_eV": 0.0, "states_at_fermi_level_per_eV_per_atom": 0.5, "unenhanced_sommerfeld_coefficient_mJ_per_K2_per_mol_of_atoms": 1.18, "density_g_per_cm3": 9.7, "volume_Å3_per_atom": 19.67, "magnetic_order_without_4f_moments": "none", "formation_energy_with_spin_orbit_eV_per_atom": -0.709, "band_gap_with_spin_orbit_eV": 0.0, "states_at_fermi_level_with_spin_orbit_per_eV_per_atom": 0.5, "dimensions_of_bonding": 3, "is_polar": false, "nearest_neighbours_Å": {"Ni–Sn": 2.57, "Er–Ni": 2.96}, "neighbours": {"Er": "6 Ni at 2.96 to 3.26 Å, 6 Sn (2 at 3.08, 3 at 3.16 and 1 at 3.17 Å) and 2 Er at 3.59 Å", "Ni": "4 Sn (2 at 2.57, 1 at 2.61 and 1 at 2.75 Å) and 6 Er at 2.96 to 3.26 Å", "Sn": "4 Ni (2 at 2.57, 1 at 2.61 and 1 at 2.75 Å) and 6 Er (2 at 3.08, 3 at 3.16 and 1 at 3.17 Å)"}, "shortest_distances_of_other_pairs_Å": {"Sn–Sn": 3.72, "Ni–Ni": 3.81}, "lowest_mixture_of_other_formulas": [{"formula": "Er3Ni2Sn3", "space_group": "Cmcm", "share_of_atoms": 0.667, "formation_energy_eV_per_atom": -0.729, "structure_is_from": "Alexandria"}, {"formula": "ErNi2Sn", "space_group": "P6_3/mmc", "share_of_atoms": 0.333, "formation_energy_eV_per_atom": -0.544, "structure_is_by_analogy": true}], "energy_above_that_mixture_meV_per_atom": -45}, "measured": ["Measured at an unlisted temperature: a = 7.035 Å, b = 4.437 Å and c = 7.641 Å (Rossi et al., Journal of the Less-Common Metals 107, 99, 1985; COD 1525177). The relaxed volume is 1.0% smaller. In the measured cell, the relaxed fractional coordinates put every atom within 0.10 Å of its measured place.", "Measured: volume 19.88 Å³/atom (diffraction)."], "structure": {"cell": {"a": 7.029, "b": 4.426, "c": 7.588}, "sites": [["Er", "4c", -0.0134, 0.25, 0.2032], ["Ni", "4c", 0.2011, 0.25, 0.5842], ["Sn", "4c", 0.3092, 0.25, 0.9129]], "relaxed_in": "r²SCAN", "before_relaxation": {"source": "a measured one from the Crystallography Open Database", "space_group": "Pnma", "cell": {"a": 7.035, "b": 4.437, "c": 7.641}, "sites": [["Er", "4c", 0, 0.25, 0.2], ["Ni", "4c", 0.199, 0.25, 0.59], ["Sn", "4c", 0.301, 0.25, 0.91]]}}, "notes_on_the_results": {"notes": ["The formation energy is relative to hcp Er (taken without spin, though weak 5d moments would lower it by about 20 meV per atom), ferromagnetic fcc Ni and grey Sn.", "Learned potentials relaxed some other structures of this formula and put them higher, and DFT didn't calculate them, so one may still be lower. The nearest is in space group P-62m, and is estimated to lie about 20 meV per atom higher.", "The relaxed crystal is itself among the listed phases, one from the Materials Project, and the Materials Project or the COD lists a sample in its space group.", "No lower state came from starting with parallel or opposed spins."]}, "run_times": {"relaxation_and_ground_state": ["The learned potential PET-OMat, first guess at the structure, which DFT may not use (12 atoms): 8 s on 4 vCPUs (AMD EPYC).", "Our DFT code, r²SCAN single point, 8 runs (12 atoms): from 14 s (160 k-points, light settings) to 63 s (144 k-points, spin-polarised, light settings) on 4 vCPUs (AMD EPYC), summing to 4.6 min.", "Our DFT code, r²SCAN single point, 4 runs: from 8 s (12 atoms, 144 k-points, spin-polarised, light settings) to 37 s (24 atoms, 80 k-points, spin-polarised, light settings) on 16 vCPUs (AMD EPYC), summing to 82 s.", "Our DFT code, r²SCAN relaxation (12 atoms, 168 k-points, 5 steps): 16 s on 16 vCPUs (Intel Xeon).", "Our DFT code, r²SCAN single point with band energies (12 atoms, 180 k-points, bands at 198 k-points): 16 s on 16 vCPUs (AMD EPYC)."]}}